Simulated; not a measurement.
{"formula": "LaPd2Zn5", "space_group": "Immm", "property": "relaxed structure and formation energy", "method": {"name": "r²SCAN", "program": "dft", "known_error": "On alloys and other crystals with few anions or none in our tests, it missed measured formation enthalpies by 0.05 eV per atom and volumes by 1.5% on average. Its competing phases and elements may have used any of our builds. Put on one zero, their energies agreed within 0.13 meV per atom in nine of ten, but about one magnetic run in fifty ended in another state."}, "notes": ["A learned potential took the relaxation's first steps, and DFT finished it. No distortion of lower symmetry was looked for, except any that an order of spins or orbitals brings, so the crystal may be unstable against one.", "The hull is built from a list of measured and predicted phases of these elements, in the same method. Most of those were relaxed by a learned potential and then loosely by DFT, which in a few left the potential's cell as it was.", "In our tests the cohesive energies of 22 transition metals missed by 0.4 eV per atom on average, and a compound carries its elements' errors in proportion.", "The states at the Fermi level are averaged over about 0.1 eV.", "A label such as Zn1 counts that element's sites, in the structure's order.", "The formation energy is relative to double hcp La, fcc Pd (ferromagnetic in r²SCAN, unlike the real metal; the moments lower that metal by about 10 meV per Pd atom) and hcp Zn.", "Our list of phases has no other structure of this formula, so none was compared."], "values": {"formation_energy_eV_per_atom": -0.466, "energy_above_hull_meV_per_atom": 72, "cohesive_energy_eV_per_atom": 2.9, "band_gap_eV": 0.0, "states_at_fermi_level_per_eV_per_atom": 0.43, "unenhanced_sommerfeld_coefficient_mJ_per_K2_per_mol_of_atoms": 1.02, "density_g_per_cm3": 7.88, "volume_Å3_per_atom": 17.88, "magnetic_order": "none", "dimensions_of_bonding": 3, "is_polar": false, "nearest_neighbours_Å": {"Pd–Zn": 2.48, "La–Pd": 3.11}, "neighbours": {"La": "4 Pd at 3.11 Å, 14 Zn (8 at 3.39, 2 at 3.66 and 4 at 3.70 Å) and 2 La at 4.02 Å", "Pd": "7 Zn (1 at 2.48, 2 at 2.53 and 4 at 2.64 Å) and 2 La at 3.11 Å", "Zn1": "2 Pd at 2.48 Å (180° apart), 8 Zn at 2.79 Å and 2 La at 3.66 Å", "Zn2": "3 Pd (1 at 2.53 and 2 at 2.64 Å), 6 Zn at 2.64 to 3.05 Å and 2 La at 3.39 Å"}, "lowest_mixture_of_other_formulas": [{"formula": "LaPd2Zn4", "space_group": "P4_2/mnm", "share_of_atoms": 0.7, "formation_energy_eV_per_atom": -0.586, "structure_is_from": "Alexandria"}, {"formula": "LaPd2Zn9", "space_group": "I4_1/amd", "share_of_atoms": 0.3, "formation_energy_eV_per_atom": -0.424, "structure_is_from": "Alexandria"}], "energy_above_that_mixture_meV_per_atom": 72}, "structure": {"cell": {"a": 4.023, "b": 7.317, "c": 9.718}, "sites": [["La", "2a", 0, 0, 0], ["Pd", "4j", 0.5, 0, 0.2444], ["Zn", "2d", 0.5, 0, 0.5], ["Zn", "8l", 0, 0.1807, 0.3558]], "relaxed_in": "r²SCAN", "before_relaxation": {"source": "a calculated one from the Alexandria database", "space_group": "Immm", "cell": {"a": 4.092, "b": 7.452, "c": 9.67}, "sites": [["La", "2a", 0, 0, 0], ["Pd", "4j", 0.5, 0, 0.2398], ["Zn", "2d", 0.5, 0, 0.5], ["Zn", "8l", 0, 0.1797, 0.3546]]}}, "notes_on_the_results": {"notes": ["No lower state came from starting with parallel spins."]}, "run_times": {"relaxation_and_ground_state": ["The learned potential PET-MAD, first guess at the structure, which DFT may not use (8 atoms): 8 s on 4 vCPUs (AMD EPYC).", "r²SCAN single point, 5 runs (8 atoms): from 12 s (72 k-points, spin-polarised) to 25 s (288 k-points, spin-polarised, light settings) on 4 vCPUs (AMD EPYC), summing to 87 s.", "r²SCAN relaxation, 2 runs (8 atoms): 10 s (288 k-points, 5 steps) and 10 s (640 k-points, 4 steps) on 16 vCPUs (AMD EPYC).", "r²SCAN single point with band energies (8 atoms, 320 k-points, bands at 244 k-points): 13 s on 16 vCPUs (AMD EPYC).", "Together these used 15 vCPU-minutes."]}}